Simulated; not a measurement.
{"formula": "BN", "space_group": "P6_3/mmc", "property": "point defect", "of": {"defect": "S on N's site"}, "method": {"name": "r²SCAN+rVV10 supercell at one k-point, searched from several starting structures in PBEsol, corrected for its size, and set against HSE06's band edges, with the energies of the states that are stable or nearly so from a larger supercell of 200 atoms", "program": "VASP 6.6.1, with our DFT code for the band edges and the permittivity, and pydefect 0.10.1 for the correction", "known_error": "Twenty donors' levels were 0.15 eV from measured ones on average, but the seven deeper than 0.1 eV were 0.4 off and the worst 1.4; formation energies were 0.5 eV off for Schottky and Frenkel pairs, nearly all in halides, and a like calculation of neutral oxygen vacancies was 0.8 eV off; those tests had no larger supercell."}, "notes": ["Charges from +1 to −1 were calculated, in a supercell of 96 atoms whose images lie 9.9 Å apart. There, at one mean-value k-point, away from Γ, VASP relaxed seven defect structures with PBEsol, and then, with r²SCAN+rVV10, the best at each charge that the defect held. A relaxation stops, often at its first step in the second functional, once it is predicted to gain under 4 meV more in the first or 8 meV in the second, and that gain is counted. One that runs out of steps may have up to 50 meV left. The size correction (after Kumagai and Oba) uses a static permittivity of 3.2 to 6.3 by axis.", "N₂ is taken as no richer than at 1000 K and 1 bar, and all else is at 0 K.", "The remaining notes are on the crystal's structure and ground state.", "The gap in r²SCAN+rVV10 is typically 20 to 30% too narrow, by our tests."], "caution": "Some of these results are doubtful; see the notes after them.", "structure": {"cell": {"a": 2.501, "c": 6.526}, "sites": [["B", "2c", "1/3", "2/3", 0.25], ["N", "2d", "1/3", "2/3", 0.75]], "relaxed_in": "r²SCAN+rVV10", "starting_structure": "a measured one from the Crystallography Open Database"}, "values": {"host_band_gap_eV": 5.52, "stable_charges": [1, 0, -1], "transition_levels": [{"charges": "+1/0", "above_valence_band_eV": 3.88, "below_conduction_band_eV": 1.64}, {"charges": "0/-1", "above_valence_band_eV": 4.4, "below_conduction_band_eV": 1.12}], "formation_energy_with_fermi_level_at_valence_band_top_eV": {"+1": 0.23, "0": 4.11, "-1": 8.51}, "formation_energy_with_fermi_level_in_mid_gap_eV": 2.99, "growth_for_these_energies": {"favours_the_defect": "most", "chemical_potentials_from_elements_at_0_K_eV": {"S": -0.73, "N": -2.57}, "in_equilibrium_with": ["solid BS from our own calculations"]}, "unpaired_electrons": {"+1": 0, "0": 1, "-1": 0}, "capture_of_a_carrier": {"charge_before": 0, "captures": "hole", "zero_phonon_line_eV": 3.88, "relaxation_energy_eV": 0.61, "mean_phonon_energy_meV": 97, "huang_rhys_factor": 6.2, "classical_barrier_to_nonradiative_capture_eV": 4.43, "emission_peak_if_radiative_eV": 3.27, "emission_width_at_300_K_eV": 0.58}}, "measured": ["Measured on BN (cubic, F-43m): defect level below the conduction band 0.32 eV (single crystal, for S, donor, activation energy)."], "ground_state": {"method": "r²SCAN+rVV10", "program": "our DFT code", "energy_above_hull_meV_per_atom": 0, "magnetic_order": "none"}, "notes_on_the_results": {"notes": ["Aligned by the mean electrostatic potential, HSE06's valence-band top lies 0.54 eV below r²SCAN+rVV10's, and its conduction-band bottom 0.23 eV above r²SCAN+rVV10's, whose gap is 4.76 eV with the supercell's settings. Unless it is said below, a deep level stays put while those edges move, so its depth changes by that edge's shift.", "With r²SCAN+rVV10, VASP also relaxed the states that are stable or nearly so in a larger supercell, of 200 atoms whose images lie 12.5 Å apart, and corrected them likewise. That changed their energies by −0.01 eV at +1, −0.04 eV at 0 and −0.08 eV at −1. The results include those changes, while the structures, the relaxation that follows a capture and any other state's energy are the first cell's. Counting from the valence-band top, the first cell alone gave (+1/0) at 3.90 eV; (0/−1) at 4.44 eV.", "At a charge of +1, it has 3 B at 1.80 Å, where N had 3 B at 1.44 Å, and lies 0.8 Å off the site. At a charge of 0, with one unpaired electron and 46% of the atoms' spin on three B, it has 3 B at 1.83 Å, where N had 3 B at 1.44 Å, and lies 1.0 Å off the site. At a charge of −1, it has 4 B at 1.88 to 2.14 Å, where N had 3 B at 1.44 Å, and lies 1.2 Å off the site.", "At a charge of 0 the defect can capture a hole from the valence-band top, which frees 3.88 eV. The atoms then move, by 1.4 amu^½ Å in mass-weighted distance, and give 0.61 eV to phonons, so the emission peaks at 3.27 eV. Of that relaxation, 0.14 eV is the correction for the cell's size, mostly for the ions' polarisation beyond it. The motion and its forces are only those within the cell. By the forces that set off that motion, the phonons' mean energy is 97 meV, and so the Huang–Rhys factor is 6.2. That makes the band 0.57 eV wide at half its height in the cold, and 0.58 eV at 300 K. The two states' parabolas cross 4.4 eV up, which is the classical barrier to capture without light. Any error in HSE06's gap passes into these energies. Stiff modes rule the phonons' mean energy, so the Huang–Rhys factor is a lower bound. In our tests in GaN, this method's emission peaks were 0.15 to 0.9 eV too low.", "At a charge of −1 at least one starting structure didn't settle, or rearranged the whole cell, and is left out.", "Only the nearest neighbours are listed, so longer bonds may be left out. HSE06 often makes so wide a gap too narrow, by a few tenths of an eV or, in the widest, by over 2 eV, so levels may lie further from one edge or both than is given, and one just inside the true gap may be missed. The edges' error also passes into the formation energies of charged states, and of those with a shallow or localised carrier."]}, "run_times": {"this_property": ["Our DFT code, r²SCAN single point, 2 runs (4 atoms): 3 s (324 k-points) and 7 s (1,350 k-points) on 4 vCPUs.", "Our DFT code, r²SCAN single point with band energies, 4 runs (4 atoms): from 2 s (720 k-points, bands at 4 k-points) to 4 s (324 k-points, bands at 140 k-points) on 4 vCPUs, summing to 12 s.", "Our DFT code, HSE06 single point with band energies (4 atoms, 192 k-points, bands at 6 k-points): 12 s on 16 vCPUs (AMD EPYC).", "Our DFT code, r²SCAN DFPT Γ-point phonons, permittivity and Born charges with their ground state (4 atoms, 324 k-points, 324-point k-mesh for the density and further k-points of its own for the field's response): 8 s on 4 vCPUs (Intel Xeon 6975P-C).", "pydefect, finite-size charge corrections, 10 runs: 2 s each on 4 vCPUs (Intel Xeon), summing to 20 s.", "Its runs, timed or not, include those on the perfect crystal, and any on an element, but not those behind its hull of competing phases."]}}